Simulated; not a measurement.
{"formula": "Rb5AuBi2", "space_group": "R-3m", "property": "orbital make-up of the electronic states", "method": {"name": "r²SCAN+rVV10, with Löwdin's projections of the states", "program": "our DFT code", "known_error": "In our tests on 61 crystals, our DFT code and VASP agreed within 0.05 eV on a centre and 1 point on a share nine times in ten, but another choice of orbitals often changes a share by 10 to 60% of itself, and typically moves a centre by 0.1 eV, or by 0.3 for an early metal's d and 0.7 for a metal's p."}, "notes": ["Our DFT code projects the states on free atoms' orbitals, made orthogonal by Löwdin's method, and our own script averages over energy, so counts and shares are approximate.", "A shell's centre is the mean energy of the middle 80% of its filled states, over all its element's atoms, and its marks are the means around their 10% and 90% points. Its count includes its share of the bonds, so a formally empty shell has one too.", "Energies are from the valence-band top, and states are counted down to −12 eV, or −17 for Rb 4p, Bi 6s and Bi 6p. A shell may have gaps between its marks, so its centre is a mean and needn't be a level. Weight in a distant band can pull a mark far out, and the centre too.", "The shares of the highest filled and the lowest empty state are means over any states that are degenerate with them. Those within 0.3 eV can differ, since a flatter band nearby can outweigh that state.", "These states are calculated without spin–orbit coupling, which would split Au 5d, Bi 6p and Rb 4p, and could mix or swap the make-up of the band edges.", "The remaining notes are on the crystal's structure and ground state.", "The ground state's two gaps alone don't show whether spin–orbit coupling has inverted the bands.", "Without spin–orbit coupling, the gap in r²SCAN+rVV10 of a compound of Pb, Bi or Po can be far wider than the real one, as it is in PbTe and Bi₂Te₃.", "With spin–orbit coupling a gap in r²SCAN+rVV10 is usually too narrow, unless the bands are inverted, so it needn't be nearer the real one than the gap without."], "caution": "Some of these results are doubtful; see the notes after them.", "structure": {"cell": {"a": 6.22, "c": 29.82}, "sites": [["Rb", "3a", 0, 0, 0], ["Rb", "6c", 0, 0, 0.1369], ["Rb", "6c", 0, 0, 0.2832], ["Au", "3b", 0, 0, 0.5], ["Bi", "6c", 0, 0, 0.4085]], "relaxed_in": "r²SCAN+rVV10", "starting_structure": "a calculated one from the Alexandria database"}, "values": {"filled_shells": {"Rb 4p": {"electrons_per_atom": 6.0, "centre_eV": -12.44, "lower_mark_eV": -12.9, "upper_mark_eV": -12.1}, "Au 5d": {"electrons_per_atom": 9.8, "centre_eV": -3.63, "lower_mark_eV": -4.0, "upper_mark_eV": -3.3}, "Bi 6s": {"electrons_per_atom": 1.8, "centre_eV": -9.65, "lower_mark_eV": -10.0, "upper_mark_eV": -8.4}, "Bi 6p": {"electrons_per_atom": 4.5, "centre_eV": -0.82, "lower_mark_eV": -2.9, "upper_mark_eV": -0.1}}, "shares_within_0.3_eV_of_the_valence_band_top_percent": {"Bi 6p": 84, "Au 5d": 6, "the rest": 10}, "shares_within_0.3_eV_of_the_conduction_band_bottom_percent": {"Bi 6s": 20, "Bi 6p": 13, "Au 5d": 5, "the rest": 62}, "shares_of_the_highest_filled_state_percent": {"Bi 6p": 89, "Au 5d": 6, "the rest": 5}, "shares_of_the_lowest_empty_state_percent": {"Bi 6s": 22, "Au 5d": 5, "Bi 6p": 5, "the rest": 68}}, "ground_state": {"method": "r²SCAN+rVV10", "program": "our DFT code", "energy_above_hull_meV_per_atom": 0, "magnetic_order": "none"}, "notes_on_the_results": {"notes": ["The highest energy at which Rb 4p holds most of the states is −12.06 eV, and the next band begins 2.05 eV above that.", "The rest of the states lies in shells that aren't named, such as most elements' outer s, or in no orbital, as between the atoms. At the conduction-band bottom it is so large that the named shells are a poor description. Most metals' empty p shells aren't projected on, so their neighbours' counts and shares take in part of that weight."]}, "run_times": {"this_property": ["Our DFT code, r²SCAN+rVV10 single point with density of states (8 atoms, 6×6×6 k-mesh, 11×11×11 k-mesh for the density of states): 34 s on 16 vCPUs (Intel Xeon)."]}}